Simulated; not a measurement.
{"formula": "Ba2Ir3CuSn4", "space_group": "P-4m2", "property": "orbital make-up of the electronic states", "method": {"name": "r²SCAN, with Löwdin's projections of the states", "program": "our DFT code", "known_error": "In our tests on 61 crystals, our DFT code and VASP agreed within 0.05 eV on a centre and 1 point on a share nine times in ten, but another choice of orbitals often changes a share by 10 to 60% of itself, and typically moves a centre by 0.1 eV, or by 0.3 for an early metal's d and 0.7 for a metal's p."}, "notes": ["Our DFT code projects the states on free atoms' orbitals, made orthogonal by Löwdin's method, and our own script averages over energy, so counts and shares are approximate.", "A shell's centre is the mean energy of the middle 80% of its filled states, over all its element's atoms, and its marks are the means around their 10% and 90% points. Its count includes its share of the bonds, so a formally empty shell has one too.", "Energies are from the Fermi level, and states are counted down to −12 eV, or −17 for Ba 5p, Sn 5s and Sn 5p. A shell may have gaps between its marks, so its centre is a mean and needn't be a level. Weight in a distant band can pull a mark far out, and the centre too.", "Densities of states are of both spins, and are converged to about 5%, except beside narrow peaks and in dips. Those at the Fermi level are averaged over about 0.1 eV, so beside a steep edge they take in its tail.", "The rest of the states lies in shells that aren't named, such as most elements' outer s, or in no orbital, as between the atoms. Most metals' empty p shells aren't projected on, so their neighbours' counts and shares take in part of that weight.", "The empty d shell of Ba is projected on for the shares, and not for the counts.", "The d shell of Ba is wide enough to take in part of the neighbours' states, so its weight at the Fermi level can be too high.", "These states are calculated without spin–orbit coupling, which would split Ba 5p, Ir 5d and Sn 5p."], "values": {"filled_shells": {"Ba 5p": {"electrons_per_atom": 6.0, "centre_eV": -13.25, "lower_mark_eV": -13.4, "upper_mark_eV": -12.2}, "Ir 5d": {"electrons_per_atom": 8.3, "centre_eV": -2.25, "lower_mark_eV": -3.9, "upper_mark_eV": -0.9}, "Cu 3d": {"electrons_per_atom": 9.8, "centre_eV": -3.1, "lower_mark_eV": -3.7, "upper_mark_eV": -2.4}, "Sn 5s": {"electrons_per_atom": 1.5, "centre_eV": -7.66, "lower_mark_eV": -9.3, "upper_mark_eV": -2.9}, "Sn 5p": {"electrons_per_atom": 2.9, "centre_eV": -3.07, "lower_mark_eV": -6.3, "upper_mark_eV": -0.5}}, "states_at_the_fermi_level_per_eV_per_atom": 0.66, "mean_states_per_eV_per_atom_in_ranges_from_the_fermi_level": {"−1.5 to 0 eV": 0.64, "−0.3 to 0 eV": 0.65, "0 to 0.3 eV": 0.64, "0 to 1.5 eV": 0.47}, "shares_at_the_fermi_level_percent": {"Ir 5d": 37, "Sn 5p": 32, "Ba 5d": 17, "Sn 5s": 4, "Cu 3d": 2, "the rest": 8}, "states_at_the_fermi_level_per_eV_per_atom_of_its_element": {"Ba 5d": 0.57, "Ir 5d": 0.8, "Cu 3d": 0.13, "Sn 5s": 0.059, "Sn 5p": 0.53}}, "structure": {"cell": {"a": 4.693, "c": 10.664}, "sites": [["Ba", "2g", 0, 0.5, 0.2438], ["Ir", "1a", 0, 0, 0], ["Ir", "2g", 0, 0.5, 0.6265], ["Cu", "1b", 0.5, 0.5, 0], ["Sn", "1c", 0.5, 0.5, 0.5], ["Sn", "1d", 0, 0, 0.5], ["Sn", "2g", 0, 0.5, 0.8789]], "relaxed_in": "r²SCAN", "starting_structure": "a calculated one from the Alexandria database"}, "ground_state": {"method": "r²SCAN", "program": "our DFT code", "energy_above_hull_meV_per_atom": 62, "magnetic_order": "none"}, "notes_on_the_results": {"notes": ["Within 1.5 eV of the Fermi level the density of states, per eV and atom and averaged over about 0.1 eV, is highest (0.89) at −1.35 eV. Within 1.5 eV of the Fermi level it is lowest (0.36) at +1.45 eV."]}, "run_times": {"this_property": ["Our DFT code, r²SCAN single point with density of states, 2 runs (10 atoms, 256 k-points, 1,372-point k-mesh for the density of states): 42 to 46 s each on 16 vCPUs (AMD EPYC).", "Of these, the runs added for the analysis of the shells (methods run: r²SCAN) used 11 vCPU-minutes.", "Of these, the runs added for the analysis of the Fermi level (methods run: r²SCAN) used 12 vCPU-minutes.", "A calculation may also rest on runs that weren't added for it."]}}